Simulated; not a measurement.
{"formula": "SmFeSb3", "space_group": "Pbcm", "property": "Mössbauer parameters", "of": {"nucleus": "121Sb"}, "method": {"name": "r²SCAN", "program": "our DFT code", "known_error": "In our tests its isomer shifts missed 16 measured ones by 0.5 mm/s on average, and its quadrupole couplings missed 83 measured ones of various elements, three of them Sb's, by 10% in the median."}, "notes": ["The parameters are for atoms at rest. Velocities are for the γ ray of 37.13 keV. The coupling is eQVzz, for the ground level's tabulated quadrupole moment Q of −543 mb (Stone, IAEA, INDC(NDS)-0833, 2021). A site's number counts its element's sites in the structure's order.", "The hyperfine field rests on the calculated magnetic order, leaves out its orbital and dipolar parts, and isn't given as a value. At Sb in Pd₂MnSb it was 15% too large (Phys. Rev. C 13, OSTI 7362589).", "The isomer shift is against InSb, from the density at the nucleus by a straight line that is fitted to the measured shifts of 16 sites. In our tests that line put InSb itself at +0.47 mm/s, and not at zero. How well it ranks similar crystals hasn't been tested. Any hyperfine field from the 4f moments of Sm is left out.", "Spin–orbit coupling is left out, which can move the gradients at and beside Sb. In our tests it moved some heavy elements' by next to nothing, and Bi's in Bi₂Se₃ by over half.", "The gradients are those of the magnetic state, whose order, uneven filling of the orbitals or slight distortion can give a site a gradient or an asymmetry that the structure's symmetry forbids.", "The remaining notes are on the crystal's structure and ground state.", "Sm is calculated as trivalent, with its 4f electrons held in the core, so their moment and levels are left out. Its PAW file is pslibrary's, regenerated with an added f projector that was set by agreement with VASP.", "r²SCAN puts the magnetic metals Cr, Fe and Co too low in energy beside many of their compounds, so one that has been made can seem unstable, most of all where that element is among its competing phases.", "r²SCAN can give a metal moments that are too large, or that the real one lacks, and can choose the wrong order."], "structure": {"cell": {"a": 12.828, "b": 6.256, "c": 12.137}, "sites": [["Sm", "4c", 0.1971, 0.25, 0], ["Sm", "4d", 0.1901, 0.7179, 0.25], ["Fe", "8e", 0.4003, 0.5479, 0.6453], ["Sb", "4c", 0.4691, 0.25, 0], ["Sb", "4c", 0.7256, 0.25, 0], ["Sb", "4d", 0.2742, 0.2246, 0.25], ["Sb", "4d", 0.4346, 0.5884, 0.25], ["Sb", "8e", 0.003, 0.5148, 0.6233]], "relaxed_in": "r²SCAN", "starting_structure": "a measured one from the Crystallography Open Database"}, "values": {"sites": {"Sb1": {"isomer_shift_mm_per_s": -0.92, "quadrupole_coupling_mm_per_s": -2.54, "Vzz_1e21_V_per_m2": 5.79, "asymmetry": 0.15, "Vzz_axis": "at 60° to its shortest bond (to Fe)", "contact_hyperfine_field_T": null}, "Sb2": {"isomer_shift_mm_per_s": 0.62, "quadrupole_coupling_mm_per_s": -7.47, "Vzz_1e21_V_per_m2": 17.0, "asymmetry": 0.42, "Vzz_axis": "along a", "contact_hyperfine_field_T": null}, "Sb3": {"isomer_shift_mm_per_s": 0.65, "quadrupole_coupling_mm_per_s": -10.22, "Vzz_1e21_V_per_m2": 23.3, "asymmetry": 0.35, "Vzz_axis": "at 89° to its shortest bond (to Fe)", "contact_hyperfine_field_T": null}, "Sb4": {"isomer_shift_mm_per_s": -0.55, "quadrupole_coupling_mm_per_s": 7.56, "Vzz_1e21_V_per_m2": -17.2, "asymmetry": 0.46, "Vzz_axis": "at 35° to its shortest bond (to Fe)", "contact_hyperfine_field_T": null}, "Sb5": {"isomer_shift_mm_per_s": -1.12, "quadrupole_coupling_mm_per_s": 15.43, "Vzz_1e21_V_per_m2": -35.2, "asymmetry": 0.06, "Vzz_axis": "along a", "contact_hyperfine_field_T": null}}, "mean_isomer_shift_mm_per_s": -0.41}, "ground_state": {"method": "r²SCAN", "program": "our DFT code", "energy_above_hull_meV_per_atom": 54, "magnetic_order_without_4f_moments": "antiferromagnetic"}, "notes_on_the_results": {"notes": ["At Sb1 the calculation gives a contact hyperfine field of size 48.2 T.", "At Sb2 the calculation gives a contact hyperfine field of size 5.8 T.", "At Sb3 the calculation gives a contact hyperfine field of size 4.3 T.", "At Sb4 the calculation gives a contact hyperfine field of size 6.9 T.", "At Sb5 the calculation gives a contact hyperfine field of size 0.9 T.", "By Löwdin's projections, Sb3's valence shell holds 1.62 s and 3.74 p electrons, of which the p orbital along the axis of Vzz holds 1.10 electrons, and the two across it 1.32 each on average; Sb4's valence shell holds 1.71 s and 3.44 p electrons, of which the p orbital along the axis of Vzz holds 1.26 electrons, and the two across it 1.09 each on average; Sb5's valence shell holds 1.67 s and 3.41 p electrons, of which the p orbital along the axis of Vzz holds 1.38 electrons, and the two across it 1.01 each on average. These counts move charge from anions to cations, so they compare only between sites with like neighbours, and to about 0.03 electron. In our tests such counts followed large changes of a gradient, but not always those of about 10%. In a few test crystals an s electron was worth about −19 mm/s of shift, and a p electron +1."]}, "run_times": {"this_property": ["Our DFT code, r²SCAN single point with electric field gradients (80 atoms, 48 k-points, spin-polarised): 8.2 min on 32 vCPUs (Intel Xeon).", "Our DFT code, r²SCAN single point with electric field gradients (80 atoms, 30 k-points, spin-polarised): 15 min on 16 vCPUs (AMD EPYC).", "Our DFT code, r²SCAN single point (80 atoms, 48 k-points, spin-polarised): 19 min on 32 vCPUs (Intel Xeon).", "Together these used 18 vCPU-hours."]}}